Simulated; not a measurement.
{"film": "amorphous In–Zn oxide (In:Zn = 1:3)", "defect": "one added H", "method": "Plane-wave PAW DFT in VASP 6.6.1, with the potentials In_d, Ga_d_GW, Zn, O and H, at 450 eV, in a periodic amorphous cell of about 72 metal atoms, made self-consistent at the one k-point (¼, ¼, ¼). Each run begins with a rough one in PBEsol, which in a charged cell gives a BRMIX warning, as it starts from neutral atoms. Every run is a single point at a structure that r²SCAN relaxed in our DFT code, in a cell that a learned potential had quenched. A defect's structure is a minimum from a search about one site. It needn't be the lowest there, nor its charge the stable one. The cell has one defect for about 100 O, and a uniform background cancels any charge. Its O are matched to the perfect film's by the least movement, which also names any vacant site, and a distance from the defect is from the nearest of that site and its H. r²SCAN and LAK are meta-GGAs, and HSE06 is a screened hybrid. A shift is a core electron's binding energy, as XPS sees it, less its element's mean in the perfect cell. An initial-state shift has no hole, and is that of the depth of r²SCAN's 1s level, for the metals too. A shift with the hole comes from the cost in total energy of taking an electron from one atom's O 1s, In 3d, Ga 2p or Zn 2p shell and out of the cell, while the valence electrons relax, without spin, and the atoms and the other core electrons are held. That cost less the 1s level's depth is set against its mean over eight O, or two atoms of that metal, drawn at random from the perfect cell, and the difference is added to the initial-state shift. A defect's cell is aligned with the perfect one on the levels of the half of the atoms that lie furthest from the defect. The atoms described are any hydroxyl's O, the nearest metal to any H on metal and, where electrons are trapped, the nearby metal or pair of metals whose spheres gain most s electrons in r²SCAN. Beside an H, those must also match the metals that hold the electrons in our DFT code. If that leaves no O or no metal, the most changed one is added, which is that within 4 Å whose 1s level the defect moves most, up or down. In, Ga and Zn count as bonded to O within 2.65, 2.35 and 2.5 Å, and to H within 2.45, 2.2 and 2.25, and H to O within 1.3.", "film's_making": "The film is modelled by 7 cubic, periodic and stoichiometric cells of 153 atoms, with no surface and no hydrogen of their own. A learned potential cooled each from a melt, at 30 K/ps from 1,900 to 700 K, at no pressure. Most compositions were cooled more slowly, but those like this one then tend to crystallise. 3 more of this film's cells were dropped for beginning to crystallise. r²SCAN relaxed the cells to zero pressure, though a cube keeps a shear stress of about 1 GPa, and aged them: it put a vacancy (neutral, and +2) or a proton at each O, or a hydride beside each metal atom, relaxed, undid that and relaxed again, and kept any form that was over 0.04 eV lower with no O–O or metal–metal bond. A wider search can still find lower ones. A sputtered or ALD film isn't made so, and its structure may differ.", "known_errors": "An initial-state shift can have the wrong sign beside a defect: in our first 450 or so defects, r²SCAN's hole added 0.4 to 1.0 eV at a hydroxyl, and took 0.3 to 1.0 eV from a metal with trapped electrons, 0.2 ± 0.1 from a hydride's metal and 0.1 ± 0.2 from an O beside a vacancy. Beside a charged defect that was alone, with no free carriers, the shifts would be roughly 0.2 eV higher for each positive charge and lower for each negative one, which can be 100% of them, and that isn't added. The few drawn atoms leave the zero of the shifts with a hole unsure by about 0.04 eV, or 8% of a shift of 0.5 eV. In five defects' cells, a cutoff of 600 eV or four k-points moved r²SCAN's shifts by at most 0.01 eV, or 2% of their mean size. Between gases, such shifts were within about 5% of those of PySCF with all electrons, though each metal had only two or three gases. No larger cell was tried, and no second code has repeated a film.", "lab_check": "Against hydroxyls' measured O 1s shifts in eight crystalline hydroxides and oxyhydroxides, r²SCAN's were 14% (0.16 eV) off on average, mostly too small, which passes our bar of 25%. LAK's and HSE06's were 12% off. In amorphous InGaZnO₄, ZnGa₂O₄ and ZnAl₂O₄, seven separations of O 1s from a metal's line, less the same in that metal's own oxide, were 92% (0.23 eV) off in r²SCAN, which misses that bar, though the sources themselves scatter by 0.1 to 0.3 eV. The shifts of metal–metal bonds in GaSe and InSe had the right sign and were 33% too small, but are too few for a test. No shift at a vacancy or a hydride was checked.", "series": "XPS shifts: added H atoms in amorphous In–Zn oxide (In:Zn = 1:3)", "cell": {"name": "cell 4, site 77", "atoms_with_no_defect": "In18 Zn54 O81", "side_Å": 12.36, "film's_density_g/cm³": 6.03}, "charge": "+1", "hydrogen_is": "a hydroxyl", "atoms_within_4_Å_of_the_defect_or_described_below,_by_their_numbers_in_this_cell,_xyz_in_Å": "H 153: 0.00 0.00 0.00; O 130: -0.94 0.28 0.09; O 136: 1.68 -0.72 0.30; Zn 20: -1.89 -1.46 0.61; Zn 29: -1.00 1.68 1.62; Zn 50: 2.26 1.06 0.79; Zn 30: 1.61 -1.53 -1.44; Zn 55: -2.05 0.32 -1.64; O 75: 1.02 0.09 -2.49; O 77: -0.48 -1.84 1.97; O 88: 1.44 2.32 -0.43; O 103: 1.02 1.40 2.38; Zn 24: 0.74 -2.97 0.93; In 12: 0.31 -0.34 3.28; In 15: 0.66 2.20 -2.46; O 74: 0.60 -3.14 -1.08; O 140: -1.41 1.91 -2.50; Zn 64: 2.89 -1.46 1.54; O 131: -2.60 -1.48 -2.02; O 79: -2.69 2.49 0.59; O 127: -3.56 -0.59 1.13; Zn 41: -1.83 3.21 -1.02; O 81: -1.60 0.86 3.37; Zn 71: -0.03 -0.57 -3.89; Zn 58: 0.70 3.90 0.42", "about_this_form": ["A wider search in r²SCAN has since found a lower form at this site and charge.", "The film doesn't go back once this defect is undone, so its changes include a lasting rearrangement."], "atoms": [{"line": "O 1s of atom 130", "is": "a hydroxyl's O", "neighbours_(and_how_many_O_each_metal_has)": "Zn at 2.05 Å (4 O), Zn at 2.06 Å (4 O), Zn at 2.08 Å (5 O); H at 0.985 Å", "from_the_defect_Å": 0.98, "in_the_perfect_film": "Zn at 1.96 Å (4 O), Zn at 1.98 Å (4 O), Zn at 2.00 Å (4 O), Zn at 2.00 Å (4 O)", "moved_from_there_Å": 0.14, "initial-state_shift_in_r²SCAN_eV": 0.7, "of_which_the_change_from_the_perfect_film_eV": 0.89, "shift_with_the_hole_eV": {"r²SCAN": 1.39, "LAK": 1.52, "HSE06": 1.37}}, {"line": "Zn 2p of atom 24", "is": "the most changed metal within 4 Å", "neighbours": "O at 1.96, 1.98, 2.02 and 2.03 Å; nearest metal Zn at 2.67 Å", "from_the_defect_Å": 3.21, "in_the_perfect_film": "O at 2.00, 2.01, 2.05, 2.14 and 2.15 Å; nearest metal Zn at 2.78 Å", "moved_from_there_Å": 0.27, "initial-state_shift_in_r²SCAN_eV": -0.11, "of_which_the_change_from_the_perfect_film_eV": 0.34, "shift_with_the_hole_eV": {"r²SCAN": -0.13, "LAK": -0.12, "HSE06": -0.15}}], "other_atoms_within_4_Å": {"columns": "the atom (and its neighbours), its distance from the defect in Å, its initial-state shift in r²SCAN, and the change in that from the perfect film, in eV", "rows": ["O 136 (Zn3, was Zn4) 1.86 -0.44 -0.16", "Zn 20 (4 O) 2.47 -0.15 0.12", "Zn 29 (5 O, was 4 O) 2.54 -0.10 -0.09", "Zn 50 (4 O) 2.62 -0.26 0.12", "Zn 30 (4 O) 2.64 -0.34 -0.08", "Zn 55 (4 O) 2.64 0.06 0.18", "O 75 (InZn3) 2.69 0.02 -0.15", "O 77 (InZn3) 2.74 0.15 0.19", "O 88 (InZn3) 2.77 -0.30 -0.15", "O 103 (In2Zn2, was In2Zn) 2.94 -0.20 0.04", "In 12 (5 O) 3.32 0.26 0.03", "In 15 (6 O) 3.36 0.00 -0.02", "O 74 (Zn4) 3.37 -0.12 0.18", "O 140 (InZn3) 3.45 0.16 0.03", "Zn 64 (4 O) 3.59 -0.08 0.06", "O 131 (Zn4) 3.61 -0.37 0.01", "O 79 (InZn3) 3.72 0.19 0.09", "O 127 (InZn3) 3.78 -0.42 0.01", "Zn 41 (4 O) 3.83 0.14 -0.07", "O 81 (InZn3) 3.83 0.05 -0.12", "Zn 71 (3 O) 3.93 1.07 -0.14", "Zn 58 (4 O) 3.98 -0.26 -0.24"]}, "initial-state_shifts_in_r²SCAN_of_the_cell's_80_O_other_than_a_hydroxyl's": {"mean_change_from_the_perfect_film_of_the_11_within_4_Å_eV": 0.0, "greatest_eV": {"here": 0.63, "at_the_same_sites_in_the_perfect_film": 0.7}, "number_over_+0.8_eV": {"here": 0, "at_the_same_sites_in_the_perfect_film": 0}}, "rough_addition_to_the_shifts_beside_the_defect_if_it_were_alone,_with_no_background_or_free_carriers,_as_a_point_charge_in_the_film's_calculated_static_permittivity_eV": 0.2, "mean_seconds_for_one_hole_on_16_vCPUs,_with_the_last_two_starting_from_r²SCAN's_orbitals": {"the start in PBEsol": 262, "r²SCAN": 395, "LAK": 599, "HSE06": 1686}, "run_times": ["r²SCAN ground state, with core levels and field gradients, in VASP, 2 runs (153 to 154 atoms): 417 to 453 s each on 16 vCPUs (AMD EPYC).", "single points with a core hole in r²SCAN, then LAK, then HSE06, in VASP, 2 runs (154 atoms): 1,603 to 4,284 s each on 16 vCPUs (AMD EPYC, Intel Xeon).", "LAK ground state, with core levels and field gradients, in VASP (154 atoms): 608 s on 16 vCPUs (Intel Xeon).", "HSE06 ground state, with core levels and field gradients, in VASP (154 atoms): 2,175 s on 16 vCPUs (AMD EPYC)."]}